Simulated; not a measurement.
{"material": "amorphous SiO₂/largely crystalline HfO₂ with an oxide layer of 75% Pr and 25% Sr", "family": "dipole layers between amorphous silica and largely crystalline hafnia", "design": {"dopant": "Sr", "codopant": "Pr", "share": 75}, "added_cations_1e14_per_cm2": {"Pr": 5.44, "Sr": 1.81}, "method": "Learned potentials made this structure. NEP89 quenched the two films, and PET-MAD relaxed them, and then, with every mass set to 25 u, melted the middle of the stack at 5000 K, held it at 3200 K for 4.5 ps, cooled it to 1400 K in 9 ps and then to 100 K, and relaxed it. r²SCAN in our DFT code at 500 eV (PAW, Γ point, dipole correction) then relaxed it for up to 12 steps, towards 0.12 eV/Å. Atoms tagged 0 stayed where the potentials put them, and those tagged 2 moved as one body. The undoped stacks' and crystalline oxides' values were calculated beforehand in our DFT code, with the same PAW files. A threshold shift is the vacuum step of a blank, which is the same stack with a layer of HfO₂, less this stack's. The learned potential is poor for open 4f shells, so it melted La in place of Pr, and only the DFT relaxation tells the two apart. There Pr is trivalent, with its 4f electrons held in the core, so their levels are left out of the gap.", "check_against_measurements": "This method missed its check: for six elements, differences between mean shifts were 0.32 V off, where 0.25 was allowed and predicting no change gives 0.44. That supports a large change's direction, and not its size. The other quantities are unchecked. No measured shift was compared for Pr. Measured with Sr alone, in other stacks: the most negative of five caps of unknown dose (Kirsch et al., Applied Physics Letters, 2008), whose shifts were 0.25 to 0.6 V in size (Sivasubramani et al., VLSI Symposium 2007).", "limits": "There is no silicon channel, gate metal or fixed charge, and the layer was put at the interface by hand. The potentials have no explicit long-range electrostatics. PET-MAD's energies favour large dipoles more than r²SCAN's do, so it probably exaggerates differences between layers. The slab's free faces can set its gap. The melt's height is fixed by an assumed volume for each oxide, which the added thickness mostly repeats.", "note": "This is one small glass. Its step scatters from glass to glass by 0.6 to 1.2 V, depending on the layer, so only the mean of many is a prediction. A state's shares are as our DFT code divides it among the atoms, and another division would give other shares.", "caution": "Some of these results are doubtful; see the notes after them.", "zero_of_the_shifts": "The blank only adds HfO₂ to HfO₂, which should shift nothing, yet its vacuum step lies 0.26 ± 0.05 V from that of the stack with no layer, for an unknown cause. So the zero of these shifts is unsure by about that much, and those from the blank were mostly more negative than the measured ones.", "threshold_shift_of_all_cells_V": {"mean": -0.801, "standard_error": 0.067, "cells": 128, "mean_from_the_stack_with_no_layer": -0.536}, "r2SCAN": {"vacuum_step_hafnia_less_silica_eV": -0.046, "slab_gap_eV": 3.734, "highest_filled_state_shares": {"Si": 0.0, "O": 0.94, "Hf": 0.04, "Pr": 0.01, "Sr": 0.0}, "lowest_empty_state_shares": {"Si": 0.14, "O": 0.69, "Hf": 0.01, "Pr": 0.14, "Sr": 0.01}, "threshold_shift_V": -1.647, "largest_force_left_eV_per_angstrom": 0.072, "dopants": {"Pr": {"effective_coordination_number": 4.56, "oxygen_bond_angstrom": 2.359, "share_of_its_oxygens_on_Si": 0.62, "share_of_its_oxygens_on_Hf": 0.33}, "Sr": {"effective_coordination_number": 5.97, "oxygen_bond_angstrom": 2.588, "share_of_its_oxygens_on_Si": 0.5, "share_of_its_oxygens_on_Hf": 0.5}}, "Si_O_Si_bridges": 42, "oxygens_on_one_Si": 12, "O_O_bonds": 0}, "structure_from_the_learned_potentials": {"cell_angstrom": [10.5, 10.5, 29.0], "elements": "Si O O O O O Si O O O O O Si Si O Si O O O Si O O O Si O Si Si Si O O Si Si O Si Si Si O O O Si Si O Si O O Si O O O O O Si O Si O O O O Si O Si O Si O O O O O O O O O O O O O O O Hf Hf O O O O O Hf Hf Hf Hf O O O O O O O Hf O Hf Hf O Hf O Hf Hf O O O O O Hf O O O O O O Hf O O O Hf O O Hf Hf O Hf O O Hf O Hf Hf O Hf O O O O O O Hf Hf Pr O O O O Pr Sr Pr O O Pr O Sr O Pr O Pr O O", "tags": "1101111100111111100001001000011101100010000010000010101010100010111001111112221212212121112122112122222122211121121221121211111222122122111222111111111111111111111", "positions_angstrom": [[9.721, 2.867, 11.299], [7.791, 5.248, 16.498], [5.498, 1.942, 7.597], [4.611, 10.279, 10.509], [8.927, 2.111, 12.466], [3.686, 7.723, 9.98], [2.546, 6.773, 9.248], [0.63, 3.683, 11.626], [8.62, 5.064, 6.497], [3.021, 6.167, 7.803], [2.685, 9.026, 13.219], [4.665, 2.0, 12.138], [4.977, 8.694, 10.358], [4.161, 2.402, 13.691], [1.786, 5.759, 12.838], [2.252, 4.915, 14.299], [10.256, 6.106, 11.041], [2.45, 4.68, 5.594], [6.457, 4.384, 7.826], [3.416, 8.642, 6.058], [3.221, 0.674, 7.237], [8.306, 5.945, 9.033], [1.993, 8.897, 6.854], [6.089, 3.212, 6.774], [3.394, 5.892, 14.898], [8.752, 9.887, 7.119], [2.376, 6.126, 6.288], [6.188, 8.374, 7.609], [5.011, 3.895, 5.771], [3.644, 1.909, 9.695], [1.087, 5.219, 11.442], [3.822, 1.09, 11.061], [9.232, 0.253, 5.82], [8.728, 5.612, 10.567], [7.66, 6.311, 13.291], [0.744, 7.982, 7.38], [3.233, 3.182, 7.59], [9.786, 8.64, 7.292], [1.176, 7.612, 8.924], [7.53, 5.58, 7.613], [8.826, 3.444, 6.398], [0.48, 1.343, 7.437], [0.002, 1.269, 5.877], [3.533, 9.895, 5.028], [2.2, 5.573, 10.295], [3.462, 3.5, 5.99], [7.404, 2.807, 5.927], [4.726, 8.61, 6.991], [8.807, 0.345, 8.438], [3.287, 2.171, 5.083], [7.817, 8.669, 16.385], [3.953, 1.818, 8.139], [10.133, 1.87, 10.05], [2.821, 0.724, 5.63], [7.748, 6.313, 11.642], [9.991, 2.781, 5.47], [5.422, 2.635, 14.651], [9.069, 2.975, 7.94], [7.093, 8.807, 14.951], [6.768, 6.92, 7.191], [9.789, 1.638, 8.497], [0.836, 6.633, 6.45], [2.311, 0.112, 13.319], [7.237, 9.408, 6.945], [3.459, 0.96, 14.166], [8.713, 4.008, 10.708], [7.861, 7.886, 13.797], [3.229, 7.18, 5.377], [1.272, 0.677, 5.116], [5.655, 8.363, 11.756], [3.028, 3.57, 13.707], [6.102, 8.582, 9.198], [1.005, 5.356, 20.189], [8.974, 5.347, 20.307], [8.998, 1.785, 20.261], [10.087, 5.325, 23.923], [2.03, 5.331, 23.962], [7.598, 3.583, 22.154], [2.392, 1.965, 18.326], [0.882, 0.075, 23.543], [8.956, 8.798, 20.233], [10.124, 3.574, 21.966], [2.031, 8.824, 23.962], [6.455, 0.097, 18.115], [4.832, 5.337, 23.904], [10.344, 10.487, 19.827], [3.462, 8.83, 22.428], [10.381, 3.544, 19.857], [2.424, 5.33, 18.75], [3.719, 8.814, 20.277], [4.833, 1.836, 23.906], [1.039, 8.74, 20.2], [10.124, 7.077, 21.966], [4.873, 7.082, 21.946], [0.008, 8.439, 15.291], [6.272, 1.797, 19.982], [8.715, 5.332, 22.45], [1.236, 7.015, 18.206], [8.714, 1.833, 22.45], [0.882, 7.077, 23.545], [7.6, 7.084, 22.155], [6.123, 0.085, 23.538], [4.832, 8.834, 23.902], [2.416, 8.75, 18.718], [0.884, 3.576, 23.545], [2.344, 0.077, 22.144], [4.872, 3.58, 21.95], [6.476, 3.535, 18.176], [7.115, 10.32, 14.358], [3.705, 5.343, 20.303], [6.124, 3.584, 23.537], [6.504, 7.034, 18.27], [6.221, 8.86, 19.964], [7.272, 5.334, 23.967], [0.982, 1.727, 19.79], [2.346, 3.58, 22.148], [10.087, 8.833, 23.922], [7.67, 8.818, 18.484], [3.732, 3.658, 18.247], [2.034, 1.826, 23.962], [6.205, 5.277, 20.035], [6.124, 7.084, 23.535], [3.686, 0.021, 18.226], [6.228, 5.777, 13.803], [5.146, 7.071, 19.834], [7.706, 5.241, 18.602], [9.006, 0.037, 18.298], [3.464, 1.829, 22.43], [7.275, 1.836, 23.972], [7.596, 0.086, 22.156], [5.115, 3.502, 19.785], [7.272, 8.836, 23.968], [3.462, 5.332, 22.43], [5.085, 0.122, 19.77], [2.344, 7.08, 22.143], [8.714, 8.835, 22.449], [0.982, 4.834, 15.231], [9.016, 3.6, 18.421], [3.737, 1.832, 20.215], [4.871, 0.083, 21.949], [10.092, 1.826, 23.919], [10.122, 0.073, 21.963], [10.335, 7.049, 19.879], [7.782, 1.85, 18.474], [4.296, 7.308, 13.277], [9.342, 9.458, 11.821], [8.244, 1.869, 16.422], [3.773, 7.031, 18.271], [1.053, 10.108, 18.13], [7.731, 3.478, 14.97], [5.182, 0.45, 16.045], [10.402, 0.316, 16.13], [1.752, 1.586, 16.556], [9.036, 7.02, 18.312], [7.658, 0.061, 12.095], [2.435, 0.713, 11.779], [5.384, 6.105, 16.311], [0.82, 0.193, 13.859], [0.196, 8.345, 13.083], [5.51, 8.367, 15.086], [9.941, 6.409, 16.126], [1.235, 3.748, 18.297], [8.9, 5.494, 13.921]]}, "structure_after_r2SCAN": {"cell_angstrom": [10.5, 10.5, 29.0], "elements": "Si O O O O O Si O O O O O Si Si O Si O O O Si O O O Si O Si Si Si O O Si Si O Si Si Si O O O Si Si O Si O O Si O O O O O Si O Si O O O O Si O Si O Si O O O O O O O O O O O O O O O Hf Hf O O O O O Hf Hf Hf Hf O O O O O O O Hf O Hf Hf O Hf O Hf Hf O O O O O Hf O O O O O O Hf O O O Hf O O Hf Hf O Hf O O Hf O Hf Hf O Hf O O O O O O Hf Hf Pr O O O O Pr Sr Pr O O Pr O Sr O Pr O Pr O O", "tags": "1101111100111111100001001000011101100010000010000010101010100010111001111112221212212121112122112122222122211121121221121211111222122122111222111111111111111111111", "positions_angstrom": [[9.617, 2.654, 11.295], [7.72, 4.405, 16.242], [5.498, 1.942, 7.597], [4.471, 10.114, 10.308], [8.762, 1.834, 12.381], [3.652, 7.49, 10.059], [2.476, 6.656, 9.256], [0.513, 3.477, 11.671], [8.62, 5.064, 6.497], [3.021, 6.167, 7.803], [2.569, 8.707, 12.9], [4.647, 1.703, 12.06], [4.902, 8.547, 10.345], [4.111, 2.026, 13.613], [1.774, 5.49, 12.742], [2.176, 4.556, 14.18], [10.151, 5.906, 11.085], [2.45, 4.68, 5.594], [6.457, 4.384, 7.826], [3.416, 8.642, 6.058], [3.221, 0.674, 7.237], [8.361, 5.868, 8.991], [1.993, 8.897, 6.854], [6.089, 3.212, 6.774], [3.26, 5.557, 14.814], [8.752, 9.887, 7.119], [2.376, 6.126, 6.288], [6.188, 8.374, 7.609], [5.011, 3.895, 5.771], [3.635, 1.874, 9.686], [0.991, 4.985, 11.391], [3.741, 0.908, 10.959], [9.232, 0.253, 5.82], [8.655, 5.39, 10.507], [7.428, 5.743, 13.107], [0.744, 7.982, 7.38], [3.233, 3.182, 7.59], [9.786, 8.64, 7.292], [1.164, 7.581, 8.926], [7.53, 5.58, 7.613], [8.826, 3.444, 6.398], [0.48, 1.343, 7.437], [0.002, 1.269, 5.877], [3.533, 9.895, 5.028], [2.029, 5.391, 10.186], [3.462, 3.5, 5.99], [7.404, 2.807, 5.927], [4.726, 8.61, 6.991], [8.807, 0.345, 8.438], [3.287, 2.171, 5.083], [7.749, 7.792, 16.179], [3.953, 1.818, 8.139], [10.17, 1.753, 10.04], [2.821, 0.724, 5.63], [7.525, 5.964, 11.477], [9.991, 2.781, 5.47], [5.37, 2.154, 14.591], [9.069, 2.975, 7.94], [6.997, 8.199, 14.813], [6.768, 6.92, 7.191], [9.789, 1.638, 8.497], [0.836, 6.633, 6.45], [2.198, -0.214, 13.088], [7.237, 9.408, 6.945], [3.37, 0.573, 13.946], [8.67, 3.785, 10.595], [7.758, 7.254, 13.69], [3.229, 7.18, 5.377], [1.272, 0.677, 5.116], [5.567, 8.318, 11.769], [3.006, 3.224, 13.624], [6.061, 8.459, 9.207], [0.971, 4.398, 19.916], [8.936, 4.42, 20.04], [8.951, 0.828, 19.994], [10.046, 4.35, 23.66], [1.988, 4.356, 23.699], [7.556, 2.608, 21.891], [2.403, 1.028, 18.174], [0.84, -0.899, 23.28], [8.917, 7.838, 19.973], [10.083, 2.6, 21.702], [1.99, 7.85, 23.699], [6.399, -0.808, 17.834], [4.79, 4.362, 23.641], [10.307, 9.526, 19.577], [3.421, 7.855, 22.164], [10.346, 2.594, 19.605], [2.375, 4.378, 18.479], [3.682, 7.817, 20.026], [4.792, 0.861, 23.642], [1.002, 7.781, 19.959], [10.082, 6.102, 21.703], [4.831, 6.107, 21.682], [-0.092, 7.88, 14.988], [6.242, 0.855, 19.731], [8.674, 4.358, 22.187], [1.193, 6.075, 17.957], [8.673, 0.858, 22.186], [0.841, 6.103, 23.281], [7.559, 6.11, 21.891], [6.081, -0.89, 23.274], [4.79, 7.859, 23.638], [2.371, 7.787, 18.475], [0.842, 2.602, 23.281], [2.302, -0.898, 21.881], [4.83, 2.605, 21.686], [6.462, 2.58, 17.9], [7.074, 9.729, 14.273], [3.665, 4.38, 20.029], [6.083, 2.609, 23.274], [6.466, 6.118, 18.041], [6.184, 7.931, 19.731], [7.23, 4.36, 23.704], [0.928, 0.766, 19.563], [2.305, 2.605, 21.884], [10.046, 7.858, 23.658], [7.615, 7.91, 18.266], [3.723, 2.696, 17.996], [1.992, 0.851, 23.699], [6.175, 4.326, 19.766], [6.083, 6.11, 23.271], [3.654, -0.969, 18.038], [5.924, 5.347, 13.508], [5.093, 6.121, 19.579], [7.671, 4.306, 18.341], [8.97, -0.902, 18.042], [3.422, 0.854, 22.167], [7.233, 0.861, 23.709], [7.555, -0.889, 21.892], [5.105, 2.562, 19.524], [7.23, 7.861, 23.705], [3.421, 4.357, 22.166], [5.069, -0.83, 19.531], [2.302, 6.105, 21.88], [8.673, 7.86, 22.185], [0.857, 4.342, 15.012], [8.984, 2.68, 18.189], [3.704, 0.875, 19.956], [4.829, -0.892, 21.686], [10.05, 0.852, 23.655], [10.081, -0.902, 21.7], [10.299, 6.094, 19.609], [7.772, 0.907, 18.213], [4.161, 6.948, 13.144], [9.1, 9.05, 11.615], [8.452, 1.025, 16.189], [3.74, 6.066, 18.007], [1.016, 9.168, 17.894], [7.734, 2.642, 14.78], [4.776, -0.257, 15.924], [10.442, -0.436, 15.963], [2.051, 0.554, 16.338], [8.997, 6.106, 18.03], [7.425, -0.323, 12.051], [2.325, 0.515, 11.604], [5.338, 5.351, 16.039], [0.699, -0.196, 13.627], [0.133, 8.04, 12.793], [5.385, 7.851, 14.941], [9.677, 5.836, 15.776], [1.215, 2.755, 18.05], [8.589, 4.778, 13.662]]}, "notes_on_the_results": {"known_limit": "Where our DFT code holds a lanthanide's 4f shell in the core, it uses pslibrary's PAW files with an added f projector. That projector was set by agreement with VASP, so a repeat in VASP isn't wholly independent. "}, "run_times": ["melt and quench of 2 cells with the learned potential PET-MAD, 64 runs (163 atoms): 2,326 to 5,967 s each on 4 vCPUs (AMD EPYC, Intel Xeon).", "r²SCAN relaxation in our DFT code, 128 runs (163 atoms): 181 to 1,067 s each on 16 vCPUs (AMD EPYC, Intel Xeon).", "HSE06 single point in our DFT code, 4 runs (163 atoms): 485 to 1,467 s each on 16 vCPUs (AMD EPYC, Intel Xeon)."]}